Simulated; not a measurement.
{"formula": "UHBr6", "space_group": "P-1", "property": "electric field gradients and quadrupole couplings", "method": {"name": "r²SCAN+rVV10", "program": "dft", "known_error": "In our tests on 74 crystals, none a known magnet or with a U, 83 quadrupole couplings lay typically 10% from the measured ones, but small ones can be far off, and in four salts with nearly degenerate d orbitals Fe's Mössbauer splittings were mostly 1.6 to 3 times too large."}, "notes": ["The gradients are for atoms at rest. Vzz is the tensor's principal value of largest size. A coupling is the size of eQVzz/h, for the isotope's tabulated quadrupole moment Q (Stone, IAEA, INDC(NDS)-0833, 2021). A site's number counts its element's sites in the structure's order.", "Spin–orbit coupling is left out, which can move the gradients at and beside U. In our tests it moved some heavy elements' by next to nothing, and Bi's in Bi₂Se₃ by over half.", "The gradients are those of the magnetic state, whose order, uneven filling of the orbitals or slight distortion can give a site a gradient or an asymmetry that the structure's symmetry forbids. Where it makes a site's atoms differ, the largest is given. An NQR line leaves out the hyperfine field of that order, which would split it.", "Our tests had no ²H.", "The remaining notes are on the crystal's structure and ground state.", "A partly filled 5f shell has several states in r²SCAN, and a calculation can end in one that is up to 0.1 eV per atom above the lowest, with another gap and another ranking of the magnetic orders.", "The ground state's moments on uranium are the spins alone, without the orbital moments that spin–orbit coupling brings. The real moments on uranium, and their order, may be quite different, or they may vanish.", "r²SCAN puts the filled 5f levels of uranium too high and the empty ones too low, so the real gap may be much wider than r²SCAN's, as it was by 1.5 to 2 eV in our tests of three dioxides.", "With spin–orbit coupling a gap in r²SCAN+rVV10 is usually too narrow, so it needn't be nearer the real one than the gap without.", "r²SCAN+rVV10 can choose the wrong magnetic order, or give one to a crystal that really has none."], "caution": "Some of these results are doubtful; see the notes after them.", "structure": {"cell": {"a": 6.845, "b": 7.243, "c": 6.737, "alpha": 64.06, "beta": 59.81, "gamma": 61.58}, "sites": [["U", "1a", 0, 0, 0], ["H", "1c", 0, 0.5, 0], ["Br", "2i", 0.0911, 0.7542, 0.3901], ["Br", "2i", 0.2319, 0.2743, 0.9221], ["Br", "2i", 0.4094, 0.7567, 0.751]], "relaxed_in": "r²SCAN+rVV10", "starting_structure": "a calculated one from the Alexandria database"}, "values": {"sites": {"U": {"Vzz_1e21_V_per_m2": null}, "H": {"Vzz_1e21_V_per_m2": 0.53, "asymmetry": 0.12, "isotope": "2H", "quadrupole_coupling_size_MHz": 0.037, "highest_NQR_line_MHz": 0.029}, "Br1": {"Vzz_1e21_V_per_m2": 10.7, "asymmetry": 0.48, "Vzz_axis": "towards a neighbouring U", "isotope": "79Br", "quadrupole_coupling_size_MHz": 79.9, "highest_NQR_line_MHz": 41.4}, "Br2": {"Vzz_1e21_V_per_m2": 27.0, "asymmetry": 0.77, "Vzz_axis": "towards a neighbouring H", "isotope": "79Br", "quadrupole_coupling_size_MHz": 201, "highest_NQR_line_MHz": 110}, "Br3": {"Vzz_1e21_V_per_m2": 9.42, "asymmetry": 0.95, "Vzz_axis": "towards a neighbouring U", "isotope": "79Br", "quadrupole_coupling_size_MHz": 70.3, "highest_NQR_line_MHz": 40.2}}}, "ground_state": {"method": "r²SCAN+rVV10", "program": "dft", "energy_above_hull_meV_per_atom": 8, "magnetic_order": "antiferromagnetic"}, "notes_on_the_results": {"notes": ["In 10²¹ V/m², Vzz comes out as +27.0 (asymmetry 0.10) at U. That isn't given as a value, since the f shell may be partly filled, and this calculation can't be relied on for which of its orbitals are filled.", "By Löwdin's projections, Br1's p orbital along the axis of Vzz holds 1.63 electrons, and the two across it 1.77 each on average; Br2's p orbital along the axis of Vzz holds 1.53 electrons, and the two across it 1.81 each on average; Br3's p orbital along the axis of Vzz holds 1.63 electrons, and the two across it 1.77 each on average. These counts move charge from anions to cations, so they compare only between sites with like neighbours, and to about 0.03 electron. In our tests such counts followed large changes of a gradient, but not always those of about 10%.", "Where the asymmetry is near 1, Vzz's sign and axis say little.", "The remaining notes are on the crystal's structure and ground state.", "The crystal's relaxation moved far from the starting structure."]}, "run_times": {"this_property": ["r²SCAN+rVV10 single point with electric field gradients (16 atoms, 96 k-points, spin-polarised): 90 s on 16 vCPUs (Intel Xeon).", "r²SCAN+rVV10 single point (16 atoms, 96 k-points, spin-polarised): 76 s on 16 vCPUs (Intel Xeon).", "Together these used 44 vCPU-minutes."]}}